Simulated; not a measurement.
{"formula": "WMo3Cr4", "space_group": "Pmmm", "property": "electric field gradients and quadrupole couplings", "method": {"name": "r²SCAN", "program": "dft", "known_error": "In our tests on 74 crystals, none a known magnet or with a U, 83 quadrupole couplings lay typically 10% from the measured ones, but small ones can be far off, and in four salts with nearly degenerate d orbitals Fe's Mössbauer splittings were mostly 1.6 to 3 times too large."}, "notes": ["The gradients are for atoms at rest. Vzz is the tensor's principal value of largest size. A coupling is the size of eQVzz/h, for the isotope's tabulated quadrupole moment Q (Stone, IAEA, INDC(NDS)-0833, 2021). A site's number counts its element's sites in the structure's order.", "Spin–orbit coupling is left out, which can move the gradients at and beside W. In our tests it moved some heavy elements' by next to nothing, and Bi's in Bi₂Se₃ by over half.", "We haven't compared a gradient at W with measurement, so the known error doesn't cover it.", "The gradients are those of the magnetic state, whose order, uneven filling of the orbitals or slight distortion can give a site a gradient or an asymmetry that the structure's symmetry forbids. Where it makes a site's atoms differ, the largest is given. An NQR line leaves out the hyperfine field of that order, which would split it.", "The remaining notes are on the crystal's structure and ground state.", "r²SCAN puts the magnetic metals Cr, Fe and Co too low in energy beside many of their compounds, so one that has been made can seem unstable, most of all where that element is among its competing phases."], "caution": "Some of these results are doubtful; see the notes after them.", "structure": {"cell": {"a": 3.01, "b": 4.258, "c": 8.515}, "sites": [["W", "1a", 0, 0, 0], ["Mo", "1c", 0, 0, 0.5], ["Mo", "2r", 0, 0.5, 0.2498], ["Cr", "1f", 0.5, 0.5, 0], ["Cr", "1h", 0.5, 0.5, 0.5], ["Cr", "2s", 0.5, 0, 0.2503]], "relaxed_in": "r²SCAN", "starting_structure": "a calculated one from the Alexandria database"}, "values": {"sites": {"W": {"Vzz_1e21_V_per_m2": -1.39, "asymmetry": 0.38}, "Mo1": {"Vzz_1e21_V_per_m2": 0.25, "asymmetry": 0.95, "isotope": "95Mo", "quadrupole_coupling_size_MHz": 0.132, "highest_NQR_line_MHz": 0.035}, "Mo2": {"Vzz_1e21_V_per_m2": 0.38, "asymmetry": 0.01, "isotope": "95Mo", "quadrupole_coupling_size_MHz": 0.201, "highest_NQR_line_MHz": 0.06}, "Cr1": {"Vzz_1e21_V_per_m2": 0.75, "asymmetry": 0.98, "isotope": "53Cr", "quadrupole_coupling_size_MHz": 2.74, "highest_NQR_line_MHz": 1.57}, "Cr2": {"Vzz_1e21_V_per_m2": -0.07, "asymmetry": 0.8, "Vzz_axis": "along b", "isotope": "53Cr", "quadrupole_coupling_size_MHz": 0.244, "highest_NQR_line_MHz": 0.135}, "Cr3": {"Vzz_1e21_V_per_m2": 0.4, "asymmetry": 0.99, "isotope": "53Cr", "quadrupole_coupling_size_MHz": 1.44, "highest_NQR_line_MHz": 0.826}}}, "ground_state": {"method": "r²SCAN", "program": "dft", "energy_above_hull_meV_per_atom": 173, "magnetic_order": "ferrimagnetic"}, "notes_on_the_results": {"notes": ["At Cr2, a coarser mesh of k-points changes the gradient by 57%.", "By Löwdin's projections, Cr1's d orbitals hold 5.22 electrons, and dxy + dx²−y² − (dxz + dyz)/2 − dz² is +0.03, with z along the axis of Vzz; Cr2's d orbitals hold 5.17 electrons, and dxy + dx²−y² − (dxz + dyz)/2 − dz² is 0.00, with z along the axis of Vzz; Cr3's d orbitals hold 5.19 electrons, and dxy + dx²−y² − (dxz + dyz)/2 − dz² is +0.01, with z along the axis of Vzz. These counts move charge from anions to cations, so they compare only between sites with like neighbours, and to about 0.03 electron. A positive imbalance makes Vzz more positive, but uneven p orbitals, which aren't counted, often outweigh it.", "At W, Mo1 and Mo2, a coarser mesh of k-points may change the gradient by up to a quarter, or by 0.04 × 10²¹ V/m² where it is small.", "Where the asymmetry is near 1, Vzz's sign and axis say little.", "The remaining notes are on the crystal's structure and ground state.", "DFT often gives a metal weak moments that the real one lacks, so this one's may not be real."]}, "run_times": {"this_property": ["r²SCAN single point with electric field gradients, 2 runs (8 atoms, spin-polarised): 71 s (1,650 k-points) and 2.2 min (3,528 k-points) on 16 vCPUs (AMD EPYC).", "r²SCAN single point (8 atoms, 800 k-points, spin-polarised): 43 s on 16 vCPUs (AMD EPYC).", "Together these used 66 vCPU-minutes."]}}